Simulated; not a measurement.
{"formula": "ZnMnZrS4", "space_group": "Imma", "property": "magnetic ground state among collinear orders", "method": {"name": "r²SCAN", "program": "dft", "known_error": "On metals of V to Ni other than oxides and halides in our tests, it told rightly whether a magnet has a net moment or is an antiferromagnet in 82 of 96, made strong magnets' net moments 14% too large on average, and gave moments to 13 of 22 that have no magnetic order. Its competing phases and elements may have used any of our builds. Put on one zero, their energies agreed within 0.13 meV per atom in nine of ten, but about one magnetic run in fifty ended in another state."}, "notes": ["The moments are spins alone, and a site's is that within a sphere whose radius is about 0.4 of its atom's shortest bond.", "Plain r²SCAN's moments in the antiferromagnetic metals that we tested were about right where the measured ones are large, but 1 to 2 μB too high where those are about 2 μB or less. Plain r²SCAN also gives moments, small or large, to many metals that have no magnetic order."], "caution": "Some of these results are doubtful; see the notes after them.", "structure": {"cell": {"a": 7.314, "b": 7.418, "c": 10.545}, "sites": [["Zn", "4e", 0, 0.25, 0.6413], ["Mn", "4c", 0.25, 0.25, 0.25], ["Zr", "4a", 0, 0, 0], ["S", "8h", 0, 0.0142, 0.2421], ["S", "8i", 0.2444, 0.25, 0.0001]], "relaxed_in": "r²SCAN", "starting_structure": "a calculated one from the Alexandria database"}, "values": {"magnetic_order": "antiferromagnetic", "kind_of_order_is_decided_in_this_method": true, "net_moment_μB_per_formula_unit": 0.0, "site_moments_μB": {"Mn": [4.27, -4.27]}, "list_of_orders": [{"order": "the ground state's order (spins opposed in all of the Mn–Mn pairs at 3.66 Å and none at 6.45 Å)", "energy_meV_per_magnetic_atom": -16.3}, {"order": "spins opposed in none of the Mn–Mn pairs at 3.66 Å and all at 6.45 Å", "energy_meV_per_magnetic_atom": -9.7}, {"order": "spins opposed in all of the Mn–Mn pairs at 3.66 Å and half at 6.45 Å", "energy_meV_per_magnetic_atom": -8.8}, {"order": "spins opposed in none of the Mn–Mn pairs at 3.66 Å and half at 6.45 Å", "energy_meV_per_magnetic_atom": -7.0}, {"order": "parallel spins", "energy_meV_per_magnetic_atom": 0}]}, "ground_state": {"method": "r²SCAN", "program": "dft", "energy_above_hull_meV_per_atom": 52}, "notes_on_the_results": {"notes": ["By their coarse meshes of k-points, the list's energies can be several meV off.", "Spins are opposed in all of the Mn–Mn pairs at 3.66 Å. The spins form alternating (100) layers, 3.7 Å apart.", "This is the lowest state found from eight collinear starts. The list's distances and energies, per Mn, are from rougher runs with fewer k-points, on the structure relaxed from parallel spins. With the two compared states relaxed and with the full k-points, this state lies 17.5 meV per Mn below parallel spins. The list leaves out further states, from −6.5 up.", "The ground state's bands, in r²SCAN, touch or overlap only slightly, and that functional can close a real gap."]}}